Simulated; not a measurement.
{"material": "amorphous Hf₈₉Ba₁₁ oxide", "nominal_atomic_percent": {"Ba": 3.81, "Hf": 30.8, "O": 65.4}, "how_its_cells_were_made": "The learned potential PET-MAD-S 1.6 cooled 6 melts of about 101 atoms (starting temperature 4100 to 4500 K) at 90 to 99 K/ps, with its pressure corrected to DFT's, to 45% of their starting temperature, and then to 300 K in a few ps. VASP, in r²SCAN+rVV10 without spin, then relaxed each glass's atoms and volume at 0 K. Springs kept the hot anions from pairing. So fast a quench leaves more disorder than a real glass has, and the composition may really crystallise or unmix.", "cell": "Number 1 of 6. One cell's values scatter about the glass's.", "atoms_in_the_cell": {"Ba": 4, "Hf": 31, "O": 66}, "structure": {"method": "A learned potential's quench, last relaxed in r²SCAN+rVV10 by our DFT code.", "cubic_cell_side_angstrom": 11.111, "positions_angstrom": {"Ba": [[3.68, 9.65, 6.29], [6.23, 6.78, 1.02], [2.26, 6.18, 9.89], [9.96, 2.19, 10.09]], "Hf": [[5.19, 3.26, 4.93], [6.94, 10.86, 0.56], [6.36, 0.2, 4.67], [0.74, 10.05, 7.7], [4.02, 10.49, 9.86], [8.65, 5.73, 4.05], [9.04, 9.57, 5.96], [9.36, 8.68, 9.46], [0.7, 10.17, 4.09], [10.46, 5.22, 1.53], [9.87, 5.52, 6.98], [5.09, 5.06, 7.56], [0.89, 9.85, 0.38], [2.36, 4.57, 5.7], [3.85, 9.7, 2.13], [6.08, 2.63, 10.09], [4.09, 3.68, 1.94], [6.3, 7.74, 8.25], [8.05, 2.68, 6.59], [6.91, 10.98, 8.13], [2.6, 1.65, 4.11], [0.35, 1.65, 6.26], [7.5, 2.35, 2.45], [2.47, 6.83, 2.41], [2.81, 2.9, 8.29], [8.27, 5.42, 9.53], [9.48, 8.68, 2.11], [5.87, 8.04, 4.41], [2.32, 1.75, 0.12], [10.5, 2.68, 3.47], [0.43, 7.17, 4.88]], "O": [[5.22, 9.74, 0.55], [9.05, 3.99, 8.14], [2.67, 2.15, 2.05], [3.42, 3.68, 3.86], [3.48, 2.77, 6.22], [10.06, 8.86, 4.16], [9.02, 6.73, 2.1], [0.54, 1.06, 3.74], [1.96, 3.38, 10.11], [3.73, 5.51, 1.32], [9.79, 2.44, 5.52], [2.61, 9.71, 8.64], [6.87, 6.57, 3.64], [5.38, 9.52, 8.68], [6.54, 0.54, 2.47], [9.78, 6.64, 8.64], [5.54, 7.74, 6.3], [8.21, 10.36, 9.99], [1.2, 8.81, 5.93], [6.82, 4.46, 10.52], [0.64, 5.73, 6.39], [7.04, 5.86, 7.83], [4.76, 6.65, 8.93], [5.8, 0.53, 9.94], [2.92, 10.83, 0.48], [9.16, 1.41, 2.81], [5.86, 3.67, 2.85], [5.05, 9.87, 3.9], [0.25, 9.46, 9.6], [4.78, 3.46, 8.79], [2.48, 8.49, 1.04], [1.97, 0.46, 5.82], [8.53, 4.59, 5.67], [2.98, 4.94, 7.72], [10.21, 8.45, 0.27], [10.64, 10.79, 5.76], [7.76, 9.11, 7.65], [5.62, 0.14, 6.58], [9.45, 7.01, 5.66], [7.38, 9.39, 4.72], [7.45, 1.88, 8.49], [0.63, 0.72, 0.03], [10.68, 5.65, 3.68], [1.04, 6.13, 1.17], [1.3, 8.23, 3.35], [1.07, 3.19, 7.35], [7.49, 1.85, 0.43], [2.59, 10.69, 3.34], [0.07, 3.39, 1.74], [9.63, 4.85, 10.88], [2.17, 6.09, 4.31], [10.15, 9.02, 7.58], [3.2, 1.16, 9.36], [4.56, 2.57, 0.33], [8.13, 0.33, 6.4], [4.49, 5.15, 5.63], [7.76, 9.34, 1.57], [6.24, 3.55, 6.64], [1.16, 3.11, 4.77], [11.03, 10.08, 2.1], [4.33, 7.78, 2.84], [7.64, 7.41, 9.93], [7.08, 2.17, 4.66], [8.77, 4.04, 2.86], [4.62, 1.35, 4.34], [0.13, 0.78, 8.08]]}}, "density": {"method": "The volume that VASP's r²SCAN+rVV10 gave after the learned potential's quench.", "known_error": "It was 4% from the measured density (root mean square) in 45 oxide glasses and dense films.", "g_per_cm3": 8.64}, "thermal_conductivity": {"method": "Calculated by the harmonic theory of Allen and Feldman, in r²SCAN+rVV10 without spin, by our plane-wave PAW DFT code. That relaxed the cell's atoms again at its volume, to 0.003 eV/Å, and found its force constants by perturbation theory, at 500 eV and Γ. They were interpolated to 4×4×4 wavevectors, with the long-ranged forces of the Born charges. A mode's diffusivity sums its couplings to the others by the heat flux, and we gave that sum's delta function a Gaussian's standard deviation of 1.1 meV, which is four spacings of the lower half of the modes. The modes have Bose–Einstein statistics, and the structure is frozen at every temperature. Anharmonicity, the long free paths of sound waves, any electrons' heat and a film's interfaces are left out.", "known_error": "It usually reads low, and it failed its check on films. For about 55 bulk oxide glasses at room temperature, it gave a median 0.8 of the measured value, and 0.65 to 1.1 for eight in ten. About a quarter of those were measured as diffusivities, which we multiplied by our own heat capacities. For 19 oxide and nitride films the median was 0.8 too, but that range was 0.5 to 1.6, and it predicted the changes between one laboratory's films no better than assuming none. In–Zn and In–Ga–Zn oxides read 0.45 to 0.75, and no oxide of Hf or Zr could be checked. Other temperatures are nearly unchecked, and the cold values can be much lower still, as Si₃N₄'s was at 100 K.", "at_300_k_w_per_m_k": 0.749, "along_x_y_and_z_at_300_k_w_per_m_k": [0.749, 0.727, 0.77], "by_temperature_w_per_m_k": {"100 K": 0.375, "150 K": 0.512, "200 K": 0.617, "250 K": 0.694, "300 K": 0.749, "400 K": 0.817, "500 K": 0.855, "600 K": 0.878}}, "dielectric_response": {"method": "Perturbation theory in r²SCAN+rVV10 by our DFT code, on a shifted 2×2×2 mesh, with the ions' part from the harmonic modes at Γ. One soft mode can dominate that part in a cell.", "known_error": "These weren't themselves checked against measurements. In 356 oxide cells both constants were a median 2% above those of a method in VASP, whose static constant erred by about 25% against measured oxides. That one was 1.6 to 1.8 times too high for five of nine films with much La or Zr, and only 0.4 to 0.6 of the four highest measured constants, those of Nb₂O₅, SrTa₂O₆, LaLuO₃ and a bismuth borate.", "electronic_dielectric_constant": 4.09, "static_dielectric_constant": 17.5, "mean_born_charges_e": {"Ba": 2.86, "Hf": 4.83, "O": -2.44}}, "run_times": ["r²SCAN+rVV10 relaxation, perturbation theory with a field and Allen–Feldman sums in our DFT code (101 atoms): 942 s on 16 vCPUs (AMD EPYC)."]}